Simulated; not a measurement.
{"formula": "CsPb2GaF8", "space_group": "P-1", "property": "spin–orbit splittings at the band edges", "method": {"name": "r²SCAN with spin–orbit coupling", "program": "dft", "known_error": "In our tests on 11 semiconductors with no atom heavier than tellurium, r²SCAN's split-off energies were typically 5% under the measured ones (in Carrier and Wei, arXiv:cond-mat/0403409), while its gaps are usually too narrow, and its spin splittings have had only one test against measurement (Sakano et al., arXiv:1205.3005)."}, "notes": ["The bands, and so the gap, were made self-consistent with spin–orbit coupling, with no atom moved.", "The crystal has an inversion, which with time reversal keeps every level twofold, so no band's spins are split.", "Coordinates of k are in the reciprocal axes of the conventional cell.", "The remaining notes are on the crystal's structure and ground state.", "Without spin–orbit coupling, the gap in r²SCAN of a halide of Tl or Pb is typically about 10% too narrow.", "With spin–orbit coupling a gap in r²SCAN is usually too narrow, so it needn't be nearer the real one than the gap without."], "values": {"r²SCAN_gap_without_the_coupling_eV": 4.88, "r²SCAN_gap_with_the_coupling_eV": 4.56, "valence_top_at": "near k = (−0.21, 0.44, 0.15)", "conduction_bottom_at": "zone-boundary point k = (0, 0.5, 0)", "valence_spin_splitting_meV": 0, "valence_spin_splitting_coefficient_α_eV_Å": 0, "conduction_spin_splitting_meV": 0, "conduction_spin_splitting_coefficient_α_eV_Å": 0}, "structure": {"cell": {"a": 5.268, "b": 5.542, "c": 7.574, "alpha": 84.32, "beta": 67.7, "gamma": 84.28}, "sites": [["Cs", "1a", 0, 0, 0], ["Pb", "2i", 0.402, 0.4793, 0.2761], ["Ga", "1b", 0, 0, 0.5], ["F", "2i", 0.0676, 0.2715, 0.6055], ["F", "2i", 0.2187, 0.7878, 0.6018], ["F", "2i", 0.2415, 0.4925, 0.0352], ["F", "2i", 0.3198, 0.0612, 0.2709]], "relaxed_in": "r²SCAN", "starting_structure": "a calculated one from the Alexandria database"}, "ground_state": {"method": "r²SCAN", "program": "dft", "energy_above_hull_meV_per_atom": 41, "magnetic_order": "none"}, "notes_on_the_results": {"notes": ["Without the coupling, neither edge is a threefold level that lies clear of the other bands, so no split-off energy is given."]}, "run_times": {"this_property": ["r²SCAN+SOC single point with band energies (12 atoms, 48 k-points, with a search for the band edges over many further k-points): 14 s on 16 vCPUs (Intel Xeon)."]}}